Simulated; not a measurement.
{"what": "Modifying a surface, as before an etch: N replaced by 2 O, on bare TiN(100)", "coverage": "8 exchanges in the cell, which is 11.2 per nm², or 1 for each (1×1) cell of the unreconstructed face", "series": "The coverage changes, through 1, 2, 4, 6 and 8 in the cell.", "method": "Plane-wave PAW DFT in our DFT code, with a smooth cutoff centred on 570 eV, a shifted 4×4 mesh, a dipole correction, and Gaussian smearing of 0.2 eV, extrapolated to zero. Slabs and gases were relaxed in r²SCAN+rVV10. RPBE and rev-vdW-DF2 are single points on the r²SCAN+rVV10 structures and lattice, and of those only rev-vdW-DF2 has dispersion. The cell keeps the untreated lattice, so a modified layer can be strained. Energies have no zero-point, thermal or spin–orbit terms, and none is a barrier. Each slab's energy had a search for lower electronic states, spin-polarised ones included. Each gas is the lowest of a few shapes, in each functional's own lowest spin, which needn't be the measured ground state.", "starting_surface": "Ti₃₂N₃₂, over 71.4 Å². The slab was cut from the bulk crystal, with 4 atomic layers. The lowest 2 are held at the bulk's places.", "search": "Basin hopping with short anneals, on the learned potentials PET-MAD-XS and PET-MAD-S (1.6), which have no spin, tried 25,589 structures, with the added atoms on the surface, in its bonds and beneath it. From the lowest, 200 more were tried on another learned potential. The lowest structures on like materials were also tried here, first on a learned potential. The surface's own atoms could move, but none was added or lost beyond the exchange, which fixes only the net composition. A structure didn't count if a molecule had come off, if two like added atoms had bonded, if one lay among the held atoms, or if it stood over 6 Å above the starting top. DFT calculated 20 of them and relaxed 6, with PET-MAD-S choosing the optimiser's steps. DFT ranked them without spin, apart from the few that had a search for lower states, and then tried 17 of the others again with spin. The lowest in this cell needn't be the real surface's form, nor one that it can reach.", "known_errors": "This surface's values haven't been checked against measurements. On elemental metals, r²SCAN+rVV10 overbound 14 measured adatoms by a mean 12% of their bonds (0.41 eV), and RPBE erred by 5%. Against nine measured enthalpies of reactions among main-group gases, the bare electronic energies were off by a mean 2% (0.16 eV) in r²SCAN+rVV10, 8% in RPBE, 5% in rev-vdW-DF2 and 2% in HSE06. Against four of tungsten's fluorides, which also lack spin–orbit coupling, r²SCAN+rVV10 overbound by a mean 7% (0.9 eV). Removal energies haven't been checked against measurements, and aren't etch rates. They can jump by several eV between coverages, with how well the hole heals. Of about 1,600 whose remaining atoms another calculation also reached, a fifth were over 10% lower with the rest in its lowest known form. RPBE's removal energies can be far below the others'. In one test each on Si, TiN and HfO₂, relaxing the slabs in RPBE at its own volume raised them by 1, 5 and 19% (up to 0.65 eV), which closed under a fifth of that difference. A second search, twice as hard and from another seed, ended over 0.05 eV a cell above or below the first in 3 of 78 plain overlayers, and in 33 of 76 rebuilt layers. Those 33 differed by a median 3% of the mean reaction energy (0.04 eV), and four by over 10%. On the same structures and one k-point, VASP differed from our DFT code by a mean 0.7% in both 173 reaction energies (0.01 eV) and 100 removal energies (0.03 eV). Lower structures can still have been missed. A rebuilt layer's shift of levels depends on the structure that its search ended in, which all the methods share. In 76 such layers a second search moved it by a mean 22% (0.24 eV) in r²SCAN+rVV10, and by up to 2 eV, with a change of sign. It moved 78 plain overlayers' shifts by a mean 4%, and seven of those by 0.05 to 0.5 eV. We relaxed six structures on this face again in r²SCAN+rVV10, on a slab with two more free layers. That raised their mean reaction energies by 1 to 5% (0.05 to 0.13 eV), and moved their changes of the work function by at most 4%.", "lowest_structure_in_r²SCAN+rVV10": "Back bonds broken in the cell, besides those of the atoms that were exchanged: 6. Added atoms that lie beneath a neighbour: 8. Atoms other than H, N, O, S and halogens that lie over 1.2 Å from the starting places that they best match: 6 Ti (up to 2.8 Å; 4 lifted by over 1.5 Å, and at most 1.8).", "reaction_energies_eV (negative is downhill)": [{"reaction": "N(surface) + 2 H₂O(g) → 2 O(surface) + NH₃(g) + 1/2 H₂(g)", "mean_from_the_starting_surface": {"r²SCAN+rVV10": -2.36, "RPBE": -1.87, "rev-vdW-DF2": -2.08}, "methods_on_its_sign": "they agree", "mean_from_6_to_8_in_the_cell": {"r²SCAN+rVV10": -2.36, "RPBE": -1.67, "rev-vdW-DF2": -2.05}}, {"reaction": "N(surface) + O₂(g) → 2 O(surface) + 1/2 N₂(g)", "mean_from_the_starting_surface": {"r²SCAN+rVV10": -6.33, "RPBE": -5.79, "rev-vdW-DF2": -6.08}, "methods_on_its_sign": "they agree"}], "taking_off_an_atom": {"about": "The energy to take one atom of the surface into the gas, alone or with ligands from within 5 Å. PET-MAD-S ranked up to 12 unlike atoms that have enough within that reach, mostly with only their own and the nearest others, and DFT relaxed what the easiest of those left behind. That had no further search, so each value is an upper bound on its reaction's energy in this cell. A lone atom was taken from a modified site. Bonds and moves are net changes, since a like atom can drop into the hole. Only these products were tried.", "from_this_surface": [{"leaves_as": "Ti(g)", "its_unpaired_electrons_in_r²SCAN+rVV10": 4, "energy_eV": {"r²SCAN+rVV10": 7.89, "RPBE": 7.22, "rev-vdW-DF2": 8.49}, "methods_on_the_sign": "they agree", "bonds_cut": {"Ti–O": 5}, "net_bonds_gained_by_the_rest": {"Ti–O": 1}, "atoms_tried": 7, "largest_move_of_the_rest_Å": 0.73}, {"leaves_as": "TiO₂(g)", "its_unpaired_electrons_in_r²SCAN+rVV10": 0, "energy_eV": {"r²SCAN+rVV10": 8.53, "RPBE": 6.1, "rev-vdW-DF2": 7.88}, "methods_on_the_sign": "they agree", "bonds_cut": {"Ti–N": 1, "Ti–O": 9}, "net_bonds_gained_by_the_rest": {"Ti–N": 1, "Ti–O": 2}, "its_ligands": "It had 2 of its 2 ligands, but by the net change it left 1 of those behind, and took 1 from other atoms.", "atoms_tried": 7, "largest_move_of_the_rest_Å": 1.75}, {"leaves_as": "NO(g)", "its_unpaired_electrons_in_r²SCAN+rVV10": 1, "energy_eV": {"r²SCAN+rVV10": 9.97, "RPBE": 8.03, "rev-vdW-DF2": 9.35}, "methods_on_the_sign": "they agree", "bonds_cut": {"Ti–N": 5, "Ti–O": 3}, "net_bonds_gained_by_the_rest": {"Ti–O": 1}, "its_ligands": "It had none of its 1 ligand, and took 1 from other atoms.", "atoms_tried": 5, "largest_move_of_the_rest_Å": 0.27, "doubts": ["Some of these results are doubtful; see the notes after them."], "notes_on_the_results": {"doubts": ["It's magnetic in r²SCAN+rVV10 (0.9 μB over all atoms) but hardly or not at all in RPBE, so that may be r²SCAN's known excess of magnetism."]}}], "from_the_starting_surface": [{"leaves_as": "Ti(g)", "its_unpaired_electrons_in_r²SCAN+rVV10": 4, "energy_eV": {"r²SCAN+rVV10": 8.52, "RPBE": 8.07, "rev-vdW-DF2": 9.17}, "methods_on_the_sign": "they agree", "bonds_cut": {"Ti–N": 5}, "atoms_tried": 1, "largest_move_of_the_rest_Å": 0.13}]}, "the_modified_layer": {"about": "All in r²SCAN+rVV10, as means over each group. For the surface's own atoms, two numbers are the values before and after the modification. Bonds are judged by distance. A back bond joins two of the starting surface's atoms, other than H and terminal groups, and counts as broken once it's 25% longer or another atom has gone into it. ICOHP (more negative for a stronger covalent bond, and not a bond energy) and the bond order ICOBI come from our DFT code's own, still provisional projection, and compare only between bonds of the same elements. Bader's charges are left out where their basins are in doubt. Löwdin's depend on the projection, and show only trends.", "added_atoms": [{"atoms": "8 O, bonded to 3 Ti, with at least one of those over 0.6 Å above it", "height_over_those_Å": 0.19, "Bader_charge_e": -1.21, "Löwdin_charge_e": -0.68, "O–Ti": {"length_Å": 1.952, "range_Å": [1.79, 2.09], "ICOHP_eV": -4.38, "ICOBI": 0.63}}, {"atoms": "5 O, bonded to 3 Ti", "height_over_those_Å": 0.57, "Bader_charge_e": -1.24, "Löwdin_charge_e": -0.74, "O–Ti": {"length_Å": 1.988, "range_Å": [1.83, 2.32], "ICOHP_eV": -4.04, "ICOBI": 0.6}}, {"atoms": "3 O, bonded to 2 Ti", "height_over_those_Å": 0.63, "Bader_charge_e": -1.16, "Löwdin_charge_e": -0.71, "O–Ti": {"length_Å": 1.86, "range_Å": [1.8, 1.98], "ICOHP_eV": -5.63, "ICOBI": 0.9}}], "lowest_and_highest_added_atom_over_the_starting_top_Å": [-0.16, 2.09], "mean_distance_to_the_nearest_like_added_atom_Å": {"O": 2.68}, "the_surface's_atoms": [{"atoms": "8 Ti, bonded to 1 O of the added atoms", "rise_Å": 0.03, "Bader_charge_e": [1.78, 1.95], "change_of_Löwdin_charge_e": 0.16, "back_bonds_an_atom": {"before": 6.0, "kept": 5.0, "lost_in_the_exchange": 1.0}, "kept_back_bonds": {"to": "N", "length_Å": [2.11, 2.116], "ICOHP_eV": [-3.11, -3.25], "ICOBI": [0.426, 0.494]}}, {"atoms": "2 Ti, bonded to 4 O of the added atoms", "rise_Å": 1.11, "Bader_charge_e": [1.84, 2.25], "change_of_Löwdin_charge_e": 0.44, "back_bonds_an_atom": {"before": 5.0, "kept": 0.0, "broken": 1.0, "lost_in_the_exchange": 4.0}}, {"atoms": "1 lifted Ti, bonded to 4 O of the added atoms", "rise_Å": 1.81, "Bader_charge_e": [1.84, 2.17], "change_of_Löwdin_charge_e": 0.38, "back_bonds_an_atom": {"before": 5.0, "kept": 0.0, "broken": 1.0, "lost_in_the_exchange": 4.0}}, {"atoms": "2 Ti, bonded to 5 O of the added atoms", "rise_Å": 0.04, "Bader_charge_e": [1.84, 2.05], "change_of_Löwdin_charge_e": 0.2, "back_bonds_an_atom": {"before": 5.0, "kept": 1.0, "lost_in_the_exchange": 4.0}, "kept_back_bonds": {"to": "N", "length_Å": [1.99, 2.043], "ICOHP_eV": [-4.01, -3.66], "ICOBI": [0.687, 0.567]}}, {"atoms": "3 lifted Ti, bonded to 5 O of the added atoms", "rise_Å": 1.8, "Bader_charge_e": [1.84, 2.21], "change_of_Löwdin_charge_e": 0.38, "back_bonds_an_atom": {"before": 5.0, "kept": 0.0, "broken": 1.0, "lost_in_the_exchange": 4.0}}], "broken_back_bonds_in_the_cell": 6}, "levels_eV": {"work_function_before_and_after": {"r²SCAN+rVV10": [2.8, 3.69], "RPBE": [2.63, 3.54], "rev-vdW-DF2": [3.19, 3.98]}, "its_change": {"r²SCAN+rVV10": 0.88, "RPBE": 0.91, "rev-vdW-DF2": 0.8}}, "other_structures": {"others_that_r²SCAN+rVV10_relaxed_to_within_0.01_to_0.2_eV_a_cell": 0, "some_with_other_sites_or_bonds (which needn't be the next lowest)": [{"r²SCAN+rVV10_energy_above_this_one_eV_a_cell": 0.42, "added_atoms": "5 O bonded to 2 Ti; 4 O bonded to 3 Ti; 4 O bonded to 3 Ti, with at least one of those over 0.6 Å above it; 3 O bonded to 4 Ti, with at least one of those over 0.6 Å above it. Broken bonds of the surface's own: 5."}]}, "structure": {"about": "Relaxed in r²SCAN+rVV10, in Cartesian Å, and without its 32 deepest atoms.", "cell": [[8.449, 0.0, 0.0], [0.0, 8.449, 0.0], [0.0, 0.0, 26.0]], "added": ["O 5.97 6.62 10.48", "O 1.93 6.12 10.41", "O 2.19 2.30 10.40", "O 6.45 1.92 10.40", "O 8.11 8.11 10.27", "O 3.92 4.52 10.26", "O 0.04 4.33 10.23", "O 4.20 8.41 10.21", "O 6.23 4.08 8.30", "O 1.98 0.14 8.29", "O 8.38 2.04 8.27", "O 4.17 2.19 8.26", "O 4.22 6.22 8.24", "O 0.04 6.45 8.24", "O 6.42 0.03 8.23", "O 2.21 4.17 8.23"], "others": ["Ti 4.21 6.40 10.04", "Ti 0.16 6.31 10.04", "Ti 6.23 0.08 10.02", "Ti 2.05 4.11 10.01", "Ti 7.35 3.08 9.36", "Ti 3.09 1.16 9.32", "Ti 0.02 0.02 8.27", "Ti 4.28 4.20 8.27", "Ti 4.23 6.37 6.27", "Ti 0.01 6.31 6.26", "Ti 6.30 0.00 6.25", "Ti 2.08 4.22 6.25", "N 0.00 0.00 6.23", "N 4.23 4.22 6.23", "Ti 2.15 8.44 6.22", "Ti 8.45 2.15 6.22", "Ti 4.23 2.07 6.22", "Ti 6.38 4.23 6.22", "N 0.01 4.23 6.20", "N 4.22 8.45 6.20", "N 6.34 6.33 6.18", "N 2.12 6.34 6.17", "N 2.11 2.12 6.16", "N 6.33 2.11 6.15"]}, "run_times": ["r²SCAN+rVV10 relaxation of the starting surface in our DFT code, with other functionals' single points (64 atoms): 906 s on 16 vCPUs (AMD EPYC).", "r²SCAN+rVV10 relaxations of a gas in our DFT code, with other functionals' single points, 8 runs (1 to 4 atoms): 29 to 800 s each on 8 vCPUs (AMD EPYC).", "relaxations with the treatment undone, on the learned potential PET-MAD-S (1.6): 124 s on 32 vCPUs (AMD EPYC).", "r²SCAN+rVV10 relaxations of the surfaces that products leave behind, in our DFT code, with other functionals' single points, 2 runs (63 to 69 atoms): 399 to 3,846 s each on 32 vCPUs (AMD EPYC).", "basin hopping on the learned potentials PET-MAD-XS and PET-MAD-S (1.6), 2 runs (72 atoms): 2,283 to 3,014 s each on 16 vCPUs (AMD EPYC).", "random changes to structures, with no calculation: 10 s on 4 vCPUs (AMD EPYC).", "relaxations with a learned potential, and not DFT, 3 runs (72 atoms): 1 to 24 s each on one shared H100.", "r²SCAN+rVV10 relaxations of a coverage's candidates in our DFT code, with other functionals' single points, 2 runs (72 atoms): 2,606 to 6,496 s each on 32 vCPUs (AMD EPYC, Intel Xeon)."]}